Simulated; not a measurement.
{"formula": "Sr2GaSnAs", "space_group": "P2_1/m", "property": "band gap", "method": {"name": "HSE06, without phonons or spin–orbit coupling, but for the values that name the coupling", "program": "our DFT code", "known_error": "In our tests on 27 semiconductors to which it gave under 1 eV, HSE06 missed the measured gap by 0.2 eV on average."}, "notes": ["HSE06's band edges were sought on its k-mesh, at points where the ground state's bands lie at or near their edges, and where its own levels pointed to a narrower gap. So a place that symmetry doesn't fix is usually taken from those bands, and is only rough.", "The change that spin–orbit coupling makes to the gap is from HSE06 made self-consistent with it.", "Coordinates of k are in the reciprocal axes of the conventional cell."], "caution": "The crystal's structure or ground state is in some doubt; see the notes after the results.", "values": {"band_gap_eV": 0.15, "gap_type": "indirect", "valence_top_at": "Γ", "conduction_bottom_at": "near k = (0.29, 0.46, −0.21)", "least_direct_gap_eV": 0.72, "least_direct_gap_at": "near k = (0.04, 0, 0.02)", "band_gap_with_spin_orbit_eV": 0.13, "least_direct_gap_with_spin_orbit_eV": 0.72}, "structure": {"cell": {"a": 7.629, "b": 4.475, "c": 9.542, "beta": 106.93}, "sites": [["Sr", "2e", 0.1902, 0.25, 0.4003], ["Sr", "2e", 0.2382, 0.25, 0.9747], ["Ga", "2e", 0.51, 0.25, 0.7346], ["Sn", "2e", 0.6895, 0.25, 0.3], ["As", "2e", 0.8339, 0.25, 0.824]], "relaxed_in": "r²SCAN+rVV10", "starting_structure": "a calculated one from the Open Quantum Materials Database"}, "ground_state": {"method": "r²SCAN+rVV10", "program": "our DFT code", "energy_above_hull_meV_per_atom": 49, "band_gap_eV": 0.0, "band_gap_with_spin_orbit_eV": 0.0, "magnetic_order": "none"}, "repeats": [{"of": "relaxation and ground state", "report": ["VASP relaxed Sr₂GaSnAs again in r²SCAN+rVV10, from our DFT code's structure but with its own starting spins, with VASP's own PAW files and energies of the elements. Our DFT code's values are in brackets.", "It has space group P2_1/m, with a = 7.629 Å (7.629 Å), b = 4.473 Å (4.475 Å), c = 9.555 Å (9.542 Å), β = 106.90° (106.93°), and no atom shifted by more than 0.008 Å within the cell.", "Formation energy: −0.894 eV per atom (−0.895).", "Volume: 31.20 Å³ per atom (31.16).", "Gap in HSE06: 0.14 eV (0.15).", "Gap in r²SCAN+rVV10: 0.00 eV (0.00).", "For the gap, VASP ran HSE06 on a coarse k-mesh. Its gap is corrected by the change in our DFT code's from that mesh to the ground state's, which is −0.02 eV."], "run_times": {"this_calculation": ["The learned potential PET-OMat, finite-difference Hessian to precondition DFT's relaxation (10 atoms): 11 s on 4 vCPUs (AMD EPYC).", "Our DFT code, HSE06 single point with band energies (10 atoms, 12 k-points, bands at 3 k-points): 12 s on 16 vCPUs (AMD EPYC)."]}}], "notes_on_the_results": {"notes": ["The remaining notes are on the crystal's structure and ground state.", "The ground state's bands, in r²SCAN+rVV10, touch or overlap only slightly, and that functional can close a real gap."]}, "run_times": {"this_property": ["Our DFT code, HSE06 single point with band energies, 9 runs (10 atoms): from 16 s (12 k-points, bands at 11 k-points) to 35 s (50 k-points, bands at 11 k-points) on 16 vCPUs (AMD EPYC), summing to 3.3 min.", "Our DFT code, HSE06+SOC single point with band energies, 3 runs (10 atoms, 30 k-points): from 94 s (bands at 2 k-points) to 1.9 min (bands at 14 k-points) on 32 vCPUs (AMD EPYC), summing to 5.4 min.", "Together these used 3.8 vCPU-hours."]}}